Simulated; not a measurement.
{"formula": "C5H4N2O7U", "space_group": "P2_1/c", "property": "electric field gradients and quadrupole couplings", "method": {"name": "r²SCAN+rVV10", "program": "dft", "known_error": "In our tests on 74 crystals, 83 quadrupole couplings of various elements lay typically 10% from the measured ones, and within 25% four times in five, though small ones can be far off."}, "notes": ["The gradients are for atoms at rest. Vzz is the tensor's principal value of largest size. A coupling is the size of eQVzz/h, for the isotope's tabulated quadrupole moment Q (Stone, IAEA, INDC(NDS)-0833, 2021). A site's number counts its element's sites in the structure's order. The gradients are calculated with harder PAW data than usual, which can change the gradients at elements other than U by about a tenth.", "Spin–orbit coupling is left out, which can move the gradients at and beside U. In our tests it moved some heavy elements' by next to nothing, and Bi's in Bi₂Se₃ by over half.", "Our tests had no ²H, and no ¹⁴N in a molecule. Where water or a CH₃, NH₃ or NH₄ group turns, a measured coupling is an average, and can be far smaller.", "The remaining notes are on the crystal's structure and ground state.", "Where empty 5f levels set the gap, that in r²SCAN+rVV10 can be far narrower than a hybrid functional's, and we haven't tested it against measurement.", "With spin–orbit coupling a gap in r²SCAN+rVV10 is usually too narrow, so it needn't be nearer the real one than the gap without."], "caution": "Some of these results are doubtful; see the notes after them.", "values": {"sites": {"U": {"Vzz_1e21_V_per_m2": 89.9, "asymmetry": 0.34, "Vzz_axis": "towards a neighbouring O"}, "C1": {"Vzz_1e21_V_per_m2": 4.47, "asymmetry": 0.25}, "C2": {"Vzz_1e21_V_per_m2": -1.97, "asymmetry": 0.82}, "C3": {"Vzz_1e21_V_per_m2": 2.88, "asymmetry": 0.39}, "C4": {"Vzz_1e21_V_per_m2": -2.44, "asymmetry": 0.21}, "C5": {"Vzz_1e21_V_per_m2": 4.38, "asymmetry": 0.13}, "O1": {"Vzz_1e21_V_per_m2": -12.3, "asymmetry": 0.78, "isotope": "17O", "quadrupole_coupling_size_MHz": 7.6, "highest_NQR_line_MHz": 2.08}, "O2": {"Vzz_1e21_V_per_m2": -9.92, "asymmetry": 0.98, "isotope": "17O", "quadrupole_coupling_size_MHz": 6.14, "highest_NQR_line_MHz": 1.63}, "O3": {"Vzz_1e21_V_per_m2": 0.51, "asymmetry": 0.36, "isotope": "17O", "quadrupole_coupling_size_MHz": 0.315, "highest_NQR_line_MHz": 0.092}, "O4": {"Vzz_1e21_V_per_m2": 0.38, "asymmetry": 0.67, "isotope": "17O", "quadrupole_coupling_size_MHz": 0.238, "highest_NQR_line_MHz": 0.067}, "O5": {"Vzz_1e21_V_per_m2": -9.92, "asymmetry": 0.84, "isotope": "17O", "quadrupole_coupling_size_MHz": 6.14, "highest_NQR_line_MHz": 1.67}, "O6": {"Vzz_1e21_V_per_m2": -12.3, "asymmetry": 0.74, "isotope": "17O", "quadrupole_coupling_size_MHz": 7.63, "highest_NQR_line_MHz": 2.11}, "O7": {"Vzz_1e21_V_per_m2": -9.28, "asymmetry": 0.99, "isotope": "17O", "quadrupole_coupling_size_MHz": 5.74, "highest_NQR_line_MHz": 1.52}, "N1": {"Vzz_1e21_V_per_m2": -7.37, "asymmetry": 0.81, "isotope": "14N", "quadrupole_coupling_size_MHz": 3.64, "highest_NQR_line_MHz": 3.47}, "N2": {"Vzz_1e21_V_per_m2": 5.47, "asymmetry": 0.63, "isotope": "14N", "quadrupole_coupling_size_MHz": 2.7, "highest_NQR_line_MHz": 2.45}, "H1": {"Vzz_1e21_V_per_m2": 2.47, "asymmetry": 0.21, "isotope": "2H", "quadrupole_coupling_size_MHz": 0.171, "highest_NQR_line_MHz": 0.137}, "H2": {"Vzz_1e21_V_per_m2": 2.79, "asymmetry": 0.04, "isotope": "2H", "quadrupole_coupling_size_MHz": 0.193, "highest_NQR_line_MHz": 0.146}, "H3": {"Vzz_1e21_V_per_m2": 3.18, "asymmetry": 0.14, "isotope": "2H", "quadrupole_coupling_size_MHz": 0.219, "highest_NQR_line_MHz": 0.172}, "H4": {"Vzz_1e21_V_per_m2": 3.27, "asymmetry": 0.12, "isotope": "2H", "quadrupole_coupling_size_MHz": 0.226, "highest_NQR_line_MHz": 0.176}}}, "structure": {"cell": {"a": 6.858, "b": 11.268, "c": 10.352, "beta": 91.11}, "sites": [["U", "4e", 0.2489, 0.1467, 0.1743], ["C", "4e", 0.0348, 0.0679, 0.699], ["C", "4e", 0.1257, 0.5372, 0.1433], ["C", "4e", 0.2577, 0.552, 0.0441], ["C", "4e", 0.2835, 0.6737, 0.0375], ["C", "4e", 0.4192, 0.7423, 0.9593], ["O", "4e", 0.0912, 0.1695, 0.6673], ["O", "4e", 0.1028, 0.5488, 0.7238], ["O", "4e", 0.1444, 0.1218, 0.0195], ["O", "4e", 0.3385, 0.1703, 0.3341], ["O", "4e", 0.4489, 0.6493, 0.4803], ["O", "4e", 0.4854, 0.5163, 0.6931], ["O", "4e", 0.4879, 0.1888, 0.6281], ["N", "4e", 0.0733, 0.6421, 0.1934], ["N", "4e", 0.1708, 0.7235, 0.1287], ["H", "4e", 0.1526, 0.6877, 0.6509], ["H", "4e", 0.3248, 0.0161, 0.487], ["H", "4e", 0.4844, 0.5682, 0.6167], ["H", "4e", 0.5192, 0.0702, 0.7326]], "relaxed_in": "r²SCAN+rVV10", "starting_structure": "a measured one from the Crystallography Open Database"}, "ground_state": {"method": "r²SCAN+rVV10", "program": "dft", "energy_above_hull_meV_per_atom": 148, "magnetic_order": "none"}, "notes_on_the_results": {"notes": ["Where the asymmetry is near 1, Vzz's sign and axis say little.", "The remaining notes are on the crystal's structure and ground state.", "The ground state's band edges weren't searched for again with spin–orbit coupling, so its gap with that may be too wide."]}, "run_times": {"this_property": ["r²SCAN+rVV10 single point with electric field gradients (76 atoms, 54 k-points, 800 eV cutoff): 5.5 min on 16 vCPUs (Intel Xeon)."]}}